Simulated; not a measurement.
{"formula": "CrSnF4", "space_group": "C2/c", "property": "effective masses", "method": {"name": "r²SCAN+U without spin–orbit coupling or phonons, as the bare bands' conductivity masses, averaged over each edge's carriers at 300 K", "program": "The DFT code and BoltzTraP2 26.3.1"}, "notes": ["A carrier's mass is the harmonic mean over directions.", "The distance to the next band is the least at one k-point, among the states within 0.1 eV of the edge.", "A density-of-states mass is that of one band with both spins which would hold as many carriers.", "Spin–orbit coupling on its heavy atoms can change the masses markedly.", "The moments are held in their order, which a real crystal may have lost at 300 K. Another order, even of nearly the same energy, can halve or double a heavy mass.", "These masses can depend strongly on the U, and with the same U two codes differed by a quarter in one of our tests. Real carriers in such a crystal may hop as small polarons, which are left out.", "Coordinates of k are in the reciprocal axes of the conventional cell.", "The remaining notes are on the crystal's structure and ground state.", "In our tests on five chlorides and bromides, the gap in r²SCAN with a U was up to 1.5 eV too narrow. We have tested no fluoride, whose gap may be several eV too narrow.", "r²SCAN+U can choose the wrong magnetic order, or give one to a crystal that really has none."], "caution": "Some of these results are doubtful; see the notes after them.", "structure": {"cell": {"a": 7.226, "b": 11.139, "c": 5.524, "beta": 127.89}, "sites": [["Cr", "4e", 0, 0.1029, 0.25], ["Sn", "4e", 0, 0.6322, 0.25], ["F", "8f", 0.157, 0.225, 0.1655], ["F", "8f", 0.2161, 0.0164, 0.7675]], "relaxed_in": "r²SCAN+U (U = 1 eV on Cr)", "starting_structure": "a calculated one from the Alexandria database"}, "values": {"electron_mass_mₑ": 0.89, "electron_masses_by_direction_mₑ": {"at 10° from the normal to the bc plane": 0.82, "at 10° from c": 0.9, "along b": 0.97}, "electron_density_of_states_mass_mₑ": 0.87, "effective_density_of_conduction_states_at_300_K_per_cm3": 2e+19, "conduction_bottom_at": "near k = (0.47, 0, −0.53)", "distance_to_the_next_conduction_band_of_its_spin_eV": 0.58, "distance_to_the_conduction_bottom_of_the_other_spin_eV": 0.34, "hole_mass_mₑ": 4.8, "hole_masses_by_direction_mₑ": {"at 13° from c": 2.5, "along b": 7.0, "at 13° from the normal to the bc plane": 11}, "hole_density_of_states_mass_mₑ": 3.1, "effective_density_of_valence_states_at_300_K_per_cm3": 1.4e+20, "valence_top_at": "zone-boundary point k = (0, 1, 0)", "distance_to_the_next_valence_band_of_its_spin_eV": 0.13, "distance_to_the_valence_top_of_the_other_spin_eV": 1.88}, "ground_state": {"method": "r²SCAN+U", "program": "dft", "energy_above_hull_meV_per_atom": 159, "magnetic_order": "ferromagnetic"}, "notes_on_the_results": {"notes": ["The gap of these bands, 1.65 eV, is well under HSE06's, 2.98, but HSE06 can overstate the gaps of such compounds, so either may be the nearer.", "The remaining notes are on the crystal's structure and ground state.", "Another structure of this formula, one from Alexandria in space group C2/c too but with its atoms arranged differently, lies 76 meV per atom below the crystal."], "on_the_method": {"known_error": "We have no test on magnets or on bands as narrow as its holes', whose masses depend strongly on the functional and the U, and whose real carriers often hop as small polarons."}}, "run_times": {"this_property": ["r²SCAN+U single point with band energies, 6 runs (12 atoms, 256 k-points, spin-polarised): from 15 s (bands at 1 k-point) to 31 s (bands at 291 k-points) on 16 vCPUs (AMD EPYC), summing to 2.5 min.", "BoltzTraP2, band interpolation and Boltzmann transport (12 atoms, 5 bands, 611 irreducible k-points): 8 s on 4 vCPUs (Intel Xeon).", "Together these used 40 vCPU-minutes."]}}